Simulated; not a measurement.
{"formula": "Si2BAs", "space_group": "I-42d", "property": "pair of antisites", "of": {"defect": "As and Si on each other's sites", "charge": 0}, "method": {"name": "r²SCAN supercell, relaxed in a fixed cell", "program": "dft", "known_error": "It wasn't checked against measurement; in our tests larger cells changed it by up to 0.52 eV, and may change it by more where the two atoms aren't neighbours or leave their sites."}, "notes": ["Two nearby atoms of unlike elements, from among As, B and Si, were exchanged in a supercell of 64 atoms that repeats every 10.2 Å, and all atoms were relaxed in the fixed cell.", "Only the neutral defect was calculated, though in a crystal with a gap a charged one may cost less."], "caution": "The crystal's structure or ground state is in some doubt; see the notes after the results.", "structure": {"cell": {"a": 5.085, "c": 10.043}, "sites": [["Si", "8d", 0.188, 0.25, 0.125], ["B", "4a", 0, 0, 0], ["As", "4b", 0, 0, 0.5]], "relaxed_in": "r²SCAN", "starting_structure": "a calculated one from the Alexandria database"}, "values": {"energy_to_exchange_two_nearby_atoms_eV": 0.85}, "ground_state": {"method": "r²SCAN", "program": "dft", "energy_above_hull_meV_per_atom": 20, "magnetic_order": "none"}, "notes_on_the_results": {"notes": ["The cheapest pair is As–Si (2.39 Å), whose exchange takes 0.85 eV.", "The mean distance to the atoms that were nearest to each site goes from 2.39 to 2.34 Å with Si on As's site (1 As and 3 Si) and from 2.03 to 2.10 Å with As on Si's site (2 B).", "The crystal's gap in r²SCAN is 0.27 eV, and the swap leaves no level deep in it, and no free electrons or holes.", "A learned potential (PET-OMat) gave DFT its first guesses, and found no other low minimum by pushing the atoms around this pair, leaving aside any in which it goes back. Also relaxed: B–Si (2.03 Å), 0.13 eV higher; As–B (3.60 Å), 0.36 eV higher; As–B (3.57 Å), 0.40 eV higher.", "The remaining notes are on the crystal's structure and ground state.", "In r²SCAN, a gap as narrow as this crystal's is often half the real one, or less."]}, "run_times": {"this_property": ["The learned potential PET-OMat, relaxations of a supercell with an antisite pair (64 atoms, 4 defect positions): 38 s on 16 vCPUs (Intel Xeon).", "r²SCAN relaxation in a fixed cell, 5 runs (64 atoms, 16 k-points, 4 steps): 36 to 41 s each on 16 vCPUs (AMD EPYC), summing to 3.2 min.", "r²SCAN single point, 10 runs (64 atoms): from 43 s to 62 s (both of those: 16 k-points, spin-polarised) on 16 vCPUs (AMD EPYC), summing to 8.6 min.", "r²SCAN single point (8 atoms, 128 k-points): 6 s on 4 vCPUs (AMD EPYC).", "Together these used 3.3 vCPU-hours.", "Its runs, timed or not, include those on the perfect crystal."]}}